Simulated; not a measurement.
{"formula": "Ac3Ta2O2N5", "space_group": "I4/mmm", "property": "effective masses", "method": {"name": "r²SCAN without spin–orbit coupling or phonons, as the bare bands' conductivity masses, averaged over each edge's carriers at 300 K", "program": "The DFT code and BoltzTraP2 26.3.1", "known_error": "In our tests against HSE06 with spin–orbit coupling, r²SCAN's mean masses were 8% off for the electrons of 12 semiconductors and 13% off for the holes of nine, which were mostly too light."}, "notes": ["A carrier's mass is the harmonic mean over directions.", "The distance to the next band is the least at one k-point, among the states within 0.1 eV of the edge.", "Spin–orbit coupling on its heavy atoms can change the masses markedly.", "Values are capped at 50 mₑ. A heavier mass is only rough, and the interpolation's noise can make it far too light.", "Coordinates of k are in the reciprocal axes of the conventional cell."], "values": {"electron_mass_mₑ": 0.21, "electron_masses_by_direction_mₑ": {"in the ab plane": 0.14, "along c": "over 50"}, "electron_density_of_states_mass_mₑ": 0.63, "effective_density_of_conduction_states_at_300_K_per_cm3": 1.3e+19, "conduction_bottom_at": "Γ", "distance_to_the_next_conduction_band_eV": 0.13, "hole_mass_mₑ": 1.1, "hole_masses_by_direction_mₑ": {"in the ab plane": 0.7, "along c": "over 50"}, "hole_density_of_states_mass_mₑ": 2.9, "effective_density_of_valence_states_at_300_K_per_cm3": 1.2e+20, "valence_top_at": "zone-boundary point k = (0.5, 0.5, 0.5)", "distance_to_the_next_valence_band_eV": 0.0}, "structure": {"cell": {"a": 4.109, "c": 21.332}, "sites": [["Ac", "2a", 0, 0, 0], ["Ac", "4e", 0, 0, 0.1813], ["Ta", "4e", 0, 0, 0.4064], ["O", "4e", 0, 0, 0.2995], ["N", "2b", 0, 0, 0.5], ["N", "8g", 0, 0.5, 0.1014]], "relaxed_in": "r²SCAN", "starting_structure": "a calculated one from the Alexandria database"}, "ground_state": {"method": "r²SCAN", "program": "dft", "energy_above_hull_meV_per_atom": 0, "magnetic_order": "none"}, "notes_on_the_results": {"notes": ["Electrons, whose edge lies at Γ: 0.14 mₑ in the ab plane and 820 along c, with a harmonic mean of 0.21. Their density-of-states mass, with all bands and valleys, is 0.63 mₑ. At the edge's own wavevector, the next band lies 0.17 eV higher. Among the states within 0.1 eV of the edge, that vertical distance falls to about 0.13 eV.", "Holes, whose edge lies at the zone-boundary point k = (0.5, 0.5, 0.5): 0.70 mₑ in the ab plane and over 1400 along c, with a harmonic mean of 1.05. Their density-of-states mass, with all bands and valleys, is 2.90 mₑ. At the edge's own wavevector, the next band lies 0.01 eV lower. Among the states within 0.1 eV of the edge, that vertical distance falls to zero.", "The remaining notes are on the crystal's structure and ground state.", "At its size, the gap in r²SCAN is typically 20 to 40% too narrow, by our tests, and can be under half the real one."]}, "run_times": {"this_property": ["r²SCAN single point with band energies, 3 runs (12 atoms, 128 k-points): from 7 s (bands at 2 k-points) to 16 s (bands at 94 k-points) on 4 vCPUs (AMD EPYC), summing to 33 s.", "r²SCAN single point with band energies, 4 runs (12 atoms, 128 k-points): from 13 s to 27 s (both of those: bands at 320 k-points) on 16 vCPUs, summing to 71 s.", "BoltzTraP2, band interpolation and Boltzmann transport (12 atoms, 6 bands, 422 irreducible k-points): 12 s on 4 vCPUs (Intel Xeon).", "Together these used 22 vCPU-minutes."]}}